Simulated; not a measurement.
{"formula": "CaUPd6", "space_group": "P4/mmm", "property": "magnetic ground state among collinear orders", "method": {"name": "r²SCAN", "program": "dft", "known_error": "On compounds of Ce, Yb and the actinides in our tests, it told rightly whether a magnet has a net moment or is an antiferromagnet in 29 of 41, and gave moments to 30 of 43 that have no magnetic order. Its competing phases and elements may have used any of our builds. Put on one zero, their energies agreed within 0.13 meV per atom in nine of ten, but about one magnetic run in fifty ended in another state."}, "notes": ["The moments are spins alone, and a site's is that within a sphere whose radius is about 0.4 of its atom's shortest bond.", "The values with spin–orbit coupling rest on a further run, with no atom moved and the spins started along c. All the others leave it out. A small change in an actinide's spin doesn't show that the coupling matters little.", "A partly filled 5f shell has several states in r²SCAN, and a calculation can end in one that is up to 0.1 eV per atom above the lowest, with another gap and another ranking of the magnetic orders. In our tests, r²SCAN's volumes for metals with moments on uranium ran from 4% too small to 7% too large.", "The moments on uranium are the spins alone, without the orbital moment, which opposes the spin and is usually as large or larger. The real moments on uranium, and their order, may be quite different, and in many such metals they vanish.", "DFT can miss strong correlation in the 5f bands of uranium, so the real states at the Fermi level may be quite different.", "r²SCAN can give a metal moments that are too large, or that the real one lacks, and can choose the wrong order."], "caution": "Some of these results are doubtful; see the notes after them.", "values": {"magnetic_order": "antiferromagnetic", "kind_of_order_is_decided_in_this_method": true, "net_moment_μB_per_formula_unit": 0.0, "site_moments_μB": {"U": [1.74, -1.74]}, "with_spin_orbit": {"sizes_of_spin_moments_μB": {"U": 1.54}}, "without_it_on_the_same_k_points": {"sizes_of_spin_moments_μB": {"U": 1.71}}, "list_of_orders_from_another_structure_or_filling": [{"order": "the ground state's order (spins opposed in half of the U–U pairs at 4.11 Å and all at 8.17 Å)", "energy_meV_per_magnetic_atom": -157}, {"order": "spins opposed in half of the U–U pairs at 4.11 Å and none at 8.17 Å", "energy_meV_per_magnetic_atom": -146}, {"order": "spins opposed in none of the U–U pairs at 4.11 Å and all at 8.17 Å", "energy_meV_per_magnetic_atom": -10.6}, {"order": "parallel spins", "energy_meV_per_magnetic_atom": 0}, {"order": "spins opposed in all of the U–U pairs at 4.11 Å and none at 8.17 Å", "energy_meV_per_magnetic_atom": 22}]}, "structure": {"cell": {"a": 4.116, "c": 8.163}, "sites": [["Ca", "1a", 0, 0, 0], ["U", "1b", 0, 0, 0.5], ["Pd", "1c", 0.5, 0.5, 0], ["Pd", "1d", 0.5, 0.5, 0.5], ["Pd", "4i", 0, 0.5, 0.258]], "relaxed_in": "r²SCAN", "starting_structure": "a calculated one from the Alexandria database"}, "ground_state": {"method": "r²SCAN", "program": "dft", "energy_above_hull_meV_per_atom": 0}, "notes_on_the_results": {"notes": ["By their coarse meshes of k-points, the list's energies can be several meV off.", "Spins are opposed in half of the U–U pairs at 4.12 Å and in all at 5.82 Å. The spins form alternating (101) layers, 3.7 Å apart.", "This is the lowest state found from seven collinear starts. The list's distances and energies, per U, are from rougher runs with fewer k-points, on the structure to which parallel spins first relaxed. With the two compared states relaxed and with the full k-points, this state lies 12.2 meV per U below parallel spins. The list leaves out further states, from +23 up.", "Parallel spins gain 137 meV per U by a distortion that changes the crystal's symmetry, to which an opposed order led, and the comparison allows for that. Much of that gain may come from another filling of the f orbitals, and not from the atoms' moves.", "The list is from before parallel spins gained 137 meV per U, so its differences hold much of that gain, and aren't couplings of the spins."]}}